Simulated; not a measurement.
{"formula": "YTiO3", "space_group": "Pnma", "property": "the elastic constants, and the bulk, shear and Young's moduli", "method": {"name": "small strains, starting from the crystal as relaxed in MS2", "program": "VASP 6.6.1", "run_in": "MS2", "as_run": ["VASP strained the relaxed crystal, in MS2."], "in_general": "The cell is strained slightly along each independent direction, its atoms are relaxed, and the elastic constants are read from the stresses, in the ground state's own method and magnetic order. The moduli are Hill's means for a dense polycrystal at 0 K. They say how a perfect crystal gives at first, and nothing of when it yields or breaks. Our DFT code, VASP or ABINIT gives the forces and stresses, and our own scripts fit the constants to them. Outside our DFT code they also relax the atoms, and they correct VASP's stress for its cutoff."}, "notes": ["VASP strained the relaxed crystal, in MS2."], "values": {"bulk_modulus_in_GPa": null, "shear_modulus_in_GPa": null, "Young's_modulus_in_GPa": null}, "structure": {"cell": {"a": 5.707, "b": 7.589, "c": 5.309}, "sites": [["Y", "4c", 0.0748, 0.25, 0.4765], ["Ti", "4a", 0, 0, 0], ["O", "4c", 0.4564, 0.25, 0.6237], ["O", "8d", 0.1914, 0.5576, 0.6905]], "relaxed_in": "MS2", "starting_structure": "a measured one from the Crystallography Open Database"}, "notes_on_the_results": {"notes": ["Stiffness: no result. A strained cell's calculation didn't finish."]}, "run_times": {"this_calculation": ["The learned potential PET-OMat, finite-difference Hessian to precondition DFT's relaxation, 4 runs (20 atoms): 14 s each on 4 vCPUs (AMD EPYC), summing to 56 s.", "VASP, MS2 relaxation in a fixed cell for the elastic constants, 3 runs (20 atoms, 880 k-points, spin-polarised): from 3.5 h (3 steps) to 4.7 h (4 steps) on 32 vCPUs (AMD EPYC), summing to 12 h.", "VASP, MS2 relaxation in a fixed cell for the elastic constants, unfinished (20 atoms, 880 k-points, spin-polarised): 5.0 h on 32 vCPUs (AMD EPYC).", "Together these used 556 vCPU-hours."]}}